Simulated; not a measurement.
{"series": "Binding of L, with a charge of −2, to give Ru(III) with 3 × L, at a net charge of −3", "what_changes": "the ligand L", "about": "These values are gathered from the members' own records, and the series may have further members that aren't given here. A pair of members is compared in the methods that have both. The methods disagree on it if two put it in opposite orders, each by more than any stated margin, and it's otherwise too close to tell if one is within that margin. Signs are counted likewise. A percentage is null where the mean size is within the margin. Agreement between methods doesn't show that they're right.", "quantities": [{"quantity": "log₁₀ K of binding, with 12 outer waters", "methods_and_checks": ["Single points in def2-TZVPD and SMD water, with any CCSD(T) in a local approximation (DLPNO) and near its basis limit, on B3LYP-D4's structures and vibrations of the lowest forms that a learned potential proposed, at 25 °C. Any CCSD(T) has ωB97M-V's outer waters. All methods share their arrangements, which scatter by about 6 kJ/mol a solute, so small differences between members may be chance. Against 553 binding constants that were measured, or follow from measured constants, ωB97M-V's values with 12 outer waters were 2.5 powers of ten off on average (50% of their mean size), with a mean error of +1.8. The other methods' average misses were: PBE0-D3(BJ) 3.3, r²SCAN-D4 2.9, CCSD(T) 2.5 (on 131). Between like-charged cases that differ only in the ion or the ligand, the 2741 changes were off by 67% of their measured mean size, and 92% of the 1754 of a power of ten or more had the right sign. Within one oxidation state, the 2708 changes were off by 67% of their measured mean size, and 92% of the 1736 of a power of ten or more had the right sign. The check of ωB97M-V, whose marks were 2 powers of ten, 50% and 85%, was missed."], "members": [{"member": "catecholate, as C₆H₄O₂²⁻", "note": "[Ru(C₆H₄O₂)₂(H₂O)₂]⁻ + C₆H₄O₂²⁻ ⇌ [Ru(C₆H₄O₂)₃]³⁻ + 2 H₂O.", "ωB97M-V": 8.1, "PBE0-D3(BJ)": 5.8, "r²SCAN-D4": 5.0}, {"member": "malonate, as C₃H₂O₄²⁻", "note": "[Ru(C₃H₂O₄)₂(H₂O)₂]⁻ + C₃H₂O₄²⁻ ⇌ [Ru(C₃H₂O₄)₃]³⁻ + 2 H₂O.", "ωB97M-V": 2.3, "PBE0-D3(BJ)": 1.3, "r²SCAN-D4": 0.7}, {"member": "oxalate, as C₂O₄²⁻", "note": "[Ru(C₂O₄)₂(H₂O)₂]⁻ + C₂O₄²⁻ ⇌ [Ru(C₂O₄)₃]³⁻ + 2 H₂O.", "ωB97M-V": 1.2, "PBE0-D3(BJ)": 1.7, "r²SCAN-D4": 0.7}], "agreement": {"margin": 0.5, "all methods": {"on_each_member's_sign": {"agree": 3, "disagree": 0}, "on_each_pair's_order": {"agree": 2, "disagree": 0, "too_close_to_tell": 1}}, "PBE0-D3(BJ) against ωB97M-V": {"on_each_member's_sign": {"agree": 3, "disagree": 0}, "on_each_pair's_order": {"agree": 2, "disagree": 0, "too_close_to_tell": 1}, "mean_difference": -0.933, "mean_absolute_difference_as_percent_of_the_mean_size": 32.8, "mean_absolute_difference_in_changes_between_members_as_percent_of_their_mean_size": 40.6}, "r²SCAN-D4 against ωB97M-V": {"on_each_member's_sign": {"agree": 3, "disagree": 0}, "on_each_pair's_order": {"agree": 2, "disagree": 0, "too_close_to_tell": 1}, "mean_difference": -1.73, "mean_absolute_difference_as_percent_of_the_mean_size": 44.8, "mean_absolute_difference_in_changes_between_members_as_percent_of_their_mean_size": 37.7}}}, {"quantity": "log₁₀ K of binding, with no outer waters", "methods_and_checks": ["Single points in def2-TZVPD and SMD water, with any CCSD(T) in a local approximation (DLPNO) and near its basis limit, on B3LYP-D4's structures and vibrations of the lowest forms that a learned potential proposed, at 25 °C. Each species' form was chosen by ωB97M-V, allowing for outer waters, and so needn't be its lowest without them, or in another method. Against 553 binding constants that were measured, or follow from measured constants, ωB97M-V's values with no outer waters were 9.3 powers of ten off on average (185% of their mean size), with a mean error of +9.3. The other methods' average misses were: PBE0-D3(BJ) 10.0, r²SCAN-D4 10.1, LC-ωPBE-D3(BJ) 10.4, CCSD(T) 9.1 (on 188). Between like-charged cases that differ only in the ion or the ligand, the 2741 changes were off by 121% of their measured mean size, and 93% of the 1754 of a power of ten or more had the right sign. Within one oxidation state, the 2708 changes were off by 120% of their measured mean size, and 93% of the 1736 of a power of ten or more had the right sign. The check of ωB97M-V, whose marks were 2 powers of ten, 50% and 85%, was missed."], "members": [{"member": "catecholate, as C₆H₄O₂²⁻", "note": "[Ru(C₆H₄O₂)₂(H₂O)₂]⁻ + C₆H₄O₂²⁻ ⇌ [Ru(C₆H₄O₂)₃]³⁻ + 2 H₂O.", "ωB97M-V": 20.2, "PBE0-D3(BJ)": 19.3, "r²SCAN-D4": 19.7, "LC-ωPBE-D3(BJ)": 20.5}, {"member": "malonate, as C₃H₂O₄²⁻", "note": "[Ru(C₃H₂O₄)₂(H₂O)₂]⁻ + C₃H₂O₄²⁻ ⇌ [Ru(C₃H₂O₄)₃]³⁻ + 2 H₂O.", "ωB97M-V": 13.1, "PBE0-D3(BJ)": 13.1, "r²SCAN-D4": 13.8, "LC-ωPBE-D3(BJ)": 13.3}, {"member": "oxalate, as C₂O₄²⁻", "note": "[Ru(C₂O₄)₂(H₂O)₂]⁻ + C₂O₄²⁻ ⇌ [Ru(C₂O₄)₃]³⁻ + 2 H₂O.", "ωB97M-V": 13.7, "PBE0-D3(BJ)": 13.8, "r²SCAN-D4": 14.9, "LC-ωPBE-D3(BJ)": 13.8}], "agreement": {"margin": 0.5, "all methods": {"on_each_member's_sign": {"agree": 3, "disagree": 0}, "on_each_pair's_order": {"agree": 2, "disagree": 0, "too_close_to_tell": 1}}, "PBE0-D3(BJ) against ωB97M-V": {"on_each_member's_sign": {"agree": 3, "disagree": 0}, "on_each_pair's_order": {"agree": 3, "disagree": 0}, "mean_difference": -0.267, "mean_absolute_difference_as_percent_of_the_mean_size": 2.1, "mean_absolute_difference_in_changes_between_members_as_percent_of_their_mean_size": 14.1}, "r²SCAN-D4 against ωB97M-V": {"on_each_member's_sign": {"agree": 3, "disagree": 0}, "on_each_pair's_order": {"agree": 3, "disagree": 0}, "mean_difference": 0.467, "mean_absolute_difference_as_percent_of_the_mean_size": 5.1, "mean_absolute_difference_in_changes_between_members_as_percent_of_their_mean_size": 23.9}, "LC-ωPBE-D3(BJ) against ωB97M-V": {"on_each_member's_sign": {"agree": 3, "disagree": 0}, "on_each_pair's_order": {"agree": 2, "disagree": 0, "too_close_to_tell": 1}, "mean_difference": 0.2, "mean_absolute_difference_as_percent_of_the_mean_size": 1.3, "mean_absolute_difference_in_changes_between_members_as_percent_of_their_mean_size": 2.8}}}, {"quantity": "the product's shortest bond from the centre to that ligand, in Å", "methods_and_checks": ["B3LYP-D4 in C-PCM water, with no outer waters. Each species' form was chosen by ωB97M-V, allowing for outer waters, and so needn't be its lowest without them, or in another method."], "members": [{"member": "catecholate, as C₆H₄O₂²⁻", "note": "In [Ru(C₆H₄O₂)₃]³⁻.", "B3LYP-D4": 2.04}, {"member": "malonate, as C₃H₂O₄²⁻", "note": "In [Ru(C₃H₂O₄)₃]³⁻.", "B3LYP-D4": 2.03}, {"member": "oxalate, as C₂O₄²⁻", "note": "In [Ru(C₂O₄)₃]³⁻.", "B3LYP-D4": 2.048}]}]}